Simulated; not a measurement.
{"formula": "Mg2MnAsO6", "space_group": "P1", "property": "phonon spectrum", "method": {"name": "harmonic phonons by finite displacements in r²SCAN+U", "program": "The DFT code for the forces and phonopy 4.13 for the interpolation, with our own scripts for the force constants and sums", "known_error": "In our tests of r²SCAN on magnetic insulators, mostly with a U, the highest optical frequency at Γ, without any longitudinal shift, was typically 1% from the measured one and at worst 35% (17 crystals), and the entropy, which lacks the spins' part, up to 22% too low (4)."}, "notes": ["The force constants are from frozen waves at 8 distinct wavevectors, on a superlattice that is at least 9 Å across.", "The LO–TO splitting is from Born charges and ε∞ found by perturbation theory with PBEsol+U, on the crystal as relaxed in PBEsol+U, with a U of 3.9 eV on Mn, so the longitudinal modes and the highest frequency are less sure than the rest.", "The optical frequencies at Γ are without the shift of the longitudinal modes.", "On a superlattice under 10 Å across the displacements may be off by 5% or more, since it has few of the long waves on which they rest.", "The sums over the modes are given whether or not the crystal survives to each temperature, and leave out anharmonicity, thermal expansion and the spins' part.", "An instability between the calculated wavevectors could be missed, as could a weak one to a uniform strain.", "The Debye temperature is that of a Debye spectrum with the same mean frequency, and can lie far from the usual one, which rests on the sound waves.", "The dispersion's lines are in the reciprocal axes of the conventional cell, and run from Γ up to the wave that doubles the primitive cell. A point with * is interpolated, which is least sure for the lowest branches, and can make a real mode imaginary. At ζ = 0 the longitudinal modes have their shift for that direction. On a superlattice under 10 Å across, a low mode with * can be off by half or more, as one was in our test of HfVGe.", "Wavevectors q are in the reciprocal axes of the conventional cell.", "The remaining notes are on the crystal's structure and ground state.", "In our tests on oxides, the gap in r²SCAN with a U missed measured ones by 0.5 eV on average, and was about as often too wide as too narrow.", "r²SCAN+U can choose the wrong magnetic order, or give one to a crystal that really has none."], "values": {"has_imaginary_modes": false, "highest_frequency_cm-1": 756, "optical_frequencies_at_gamma_cm-1": [212, 239, 274, 288, 297, 301, 313, 324, 329, 347, 358, 382, 404, 413, 444, 448, 455, 466, 508, 517, 536, 562, 577, 620, 655, 679, 729], "highest_longitudinal_frequency_at_gamma_cm-1": 756, "frequencies_at_zone_boundary_cm-1": {"q = (0, 0, 1/2)": [138, 155, 167, 191, 205, 228, 268, 295, 312, 337, 341, 345, 353, 370, 398, 412, 421, 440, 450, 480, 491, 499, 534, 582, 589, 600, 628, 659, 722, 750], "q = (1/2, 1/2, 0)": [139, 151, 167, 188, 218, 227, 258, 287, 306, 320, 331, 348, 358, 370, 384, 394, 409, 436, 449, 458, 499, 509, 534, 553, 567, 612, 631, 678, 722, 755], "q = (0, 1/2, 0)": [139, 153, 198, 216, 226, 238, 249, 271, 275, 301, 319, 328, 355, 388, 400, 406, 429, 434, 453, 472, 490, 511, 535, 559, 606, 623, 642, 656, 707, 736], "q = (0, 1/2, 1/2)": [144, 158, 167, 184, 216, 237, 266, 273, 299, 320, 334, 344, 354, 376, 381, 402, 418, 443, 451, 462, 503, 526, 541, 557, 568, 603, 637, 667, 719, 749], "q = (1/2, 1/2, 1/2)": [149, 170, 170, 200, 212, 245, 256, 271, 279, 294, 329, 334, 352, 374, 386, 410, 430, 446, 467, 487, 502, 514, 539, 552, 591, 627, 631, 660, 712, 732], "q = (1/2, 0, 1/2)": [154, 173, 174, 203, 212, 235, 252, 268, 289, 293, 311, 345, 352, 368, 401, 408, 427, 433, 464, 491, 507, 529, 542, 554, 569, 603, 651, 675, 698, 734], "q = (1/2, 0, 0)": [156, 157, 168, 185, 210, 214, 282, 294, 312, 320, 327, 344, 361, 366, 385, 393, 430, 433, 446, 490, 498, 526, 541, 544, 587, 602, 643, 663, 713, 748]}, "dispersion_cm-1": {"(ζ, 0, 0)": {"ζ = 0": [0, 0, 0, 212, 242, 276, 293, 299, 305, 321, 324, 334, 347, 370, 398, 404, 415, 446, 450, 460, 496, 511, 536, 561, 577, 616, 647, 663, 707, 739], "ζ = 1/4*": [86, 93, 153, 188, 221, 260, 271, 290, 315, 319, 321, 349, 356, 374, 394, 402, 414, 437, 455, 471, 494, 511, 542, 556, 585, 610, 644, 663, 710, 744], "ζ = 1/2": [156, 157, 168, 185, 210, 214, 282, 294, 312, 320, 327, 344, 361, 366, 385, 393, 430, 433, 446, 490, 498, 526, 541, 544, 587, 602, 643, 663, 713, 748]}, "(0, ζ, 0)": {"ζ = 0": [0, 0, 0, 215, 256, 275, 290, 297, 301, 319, 327, 332, 347, 372, 386, 406, 422, 445, 455, 463, 466, 517, 536, 559, 564, 600, 638, 667, 712, 756], "ζ = 1/4*": [90, 102, 145, 208, 228, 252, 268, 286, 300, 313, 328, 337, 356, 373, 387, 413, 420, 441, 452, 473, 481, 509, 536, 559, 587, 608, 630, 660, 715, 750], "ζ = 1/2": [139, 153, 198, 216, 226, 238, 249, 271, 275, 301, 319, 328, 355, 388, 400, 406, 429, 434, 453, 472, 490, 511, 535, 559, 606, 623, 642, 656, 707, 736]}, "(0, 0, ζ)": {"ζ = 0": [0, 0, 0, 213, 247, 276, 294, 301, 303, 319, 327, 344, 358, 376, 382, 404, 414, 446, 454, 466, 499, 511, 530, 549, 568, 594, 655, 671, 714, 739], "ζ = 1/4*": [84, 92, 147, 201, 223, 242, 278, 291, 312, 326, 337, 348, 359, 374, 392, 409, 417, 442, 451, 473, 498, 511, 532, 554, 580, 597, 646, 665, 718, 744], "ζ = 1/2": [138, 155, 167, 191, 205, 228, 268, 295, 312, 337, 341, 345, 353, 370, 398, 412, 421, 440, 450, 480, 491, 499, 534, 582, 589, 600, 628, 659, 722, 750]}}, "density_of_states": {"bin_width_cm-1": 40, "percent_of_modes": [0, 0, 1, 4, 7, 7, 6, 8, 9, 8, 9, 7, 7, 7, 4, 5, 5, 3, 4]}, "mean_frequency_cm-1": 410, "mean_frequency_by_element_cm-1": {"Mg": 339, "Mn": 277, "As": 302, "O": 473}, "debye_temperature_of_the_mean_frequency_K": 786, "widest_gap_cm-1": 18, "branch_groups": [{"branches": 28, "range_cm-1": [0, 680], "kinetic_energy_percent": {"O": 58, "Mg": 21, "Mn": 11, "As": 10}}, {"branches": 2, "range_cm-1": [698, 756], "kinetic_energy_percent": {"O": 89}}], "zero_point_energy_meV_per_atom": 76.2, "vibrational_free_energy_meV_per_atom": {"50 K": 76, "100 K": 76, "200 K": 70, "298 K": 59, "600 K": -11, "1000 K": -158}, "vibrational_entropy_J_per_K_mol_atoms": {"50 K": 0.3, "100 K": 2.1, "200 K": 8.3, "298 K": 14.5, "600 K": 29.0, "1000 K": 41.0}, "isochoric_heat_capacity_J_per_K_mol_atoms": {"50 K": 1.0, "100 K": 5.0, "200 K": 13.2, "298 K": 17.9, "600 K": 22.8, "1000 K": 24.1}, "isochoric_specific_heat_at_298_K_J_per_g_K": 0.654, "mean_on_site_force_constant_N_per_m": {"Mg": 184, "Mn": 303, "As": 514, "O": 235}, "rms_displacement_along_one_axis_at_298_K_Å": {"Mg": 0.07, "Mn": 0.06, "As": 0.053, "O": 0.069}, "rms_displacement_along_one_axis_at_0_K_Å": {"Mg": 0.049, "Mn": 0.037, "As": 0.031, "O": 0.051}, "rms_displacement_by_axis_at_298_K_Å": {"Mg": {"a": 0.067, "b": 0.067, "c": 0.071}, "Mn": {"a": 0.055, "b": 0.058, "c": 0.056}, "As": {"a": 0.052, "b": 0.051, "c": 0.054}, "O": {"a": 0.066, "b": 0.066, "c": 0.069}}}, "structure": {"cell": {"a": 4.936, "b": 5.054, "c": 5.236, "alpha": 62.54, "beta": 89.83, "gamma": 61.69}, "sites": [["Mg", "1a", 0, 0, 0], ["Mg", "1a", 0.4881, 0.0138, 0.4838], ["Mn", "1a", 0.2749, 0.4451, 0.8553], ["As", "1a", 0.7862, 0.4241, 0.3743], ["O", "1a", 0.0536, 0.2727, 0.1611], ["O", "1a", 0.1624, 0.2637, 0.6544], ["O", "1a", 0.424, 0.5209, 0.1594], ["O", "1a", 0.5695, 0.5253, 0.65], ["O", "1a", 0.697, 0.8619, 0.1847], ["O", "1a", 0.8845, 0.973, 0.6316]], "relaxed_in": "r²SCAN+U (U = 1.7 eV on Mn)", "starting_structure": "a calculated one from the Alexandria database"}, "ground_state": {"method": "r²SCAN+U", "program": "dft", "energy_above_hull_meV_per_atom": 92, "magnetic_order": "antiferromagnetic"}, "notes_on_the_results": {"notes": ["The zone's boundary is listed only where a wave doubles the cell. The softest mode there has 42% of its kinetic energy on As, 34% on O and 16% on Mg.", "The forces are those of its calculated antiferromagnetic order at 0 K."]}, "run_times": {"this_property": ["r²SCAN+U single point, 280 runs (spin-polarised): from 8 s (20 atoms, 144 k-points) to 1.7 min (40 atoms, 72 k-points) on 16 vCPUs, summing to 3.4 h.", "PBEsol+U single point, 4 runs (20 atoms, spin-polarised): from 18 s (24 k-points, light settings) to 50 s (60 k-points) on 4 vCPUs (Intel Xeon), summing to 2.3 min.", "PBEsol+U single point (20 atoms, 192 k-points, spin-polarised): 28 s on 16 vCPUs (Intel Xeon).", "PBEsol+U search for the lowest filling of the orbitals, 2 runs (20 atoms, 18 k-points, spin-polarised, light settings): 16 to 22 s each on 4 vCPUs (Intel Xeon).", "PBEsol+U relaxation (20 atoms, 60 k-points, spin-polarised, 9 steps): 11 s on 16 vCPUs (AMD EPYC).", "PBEsol+U single point with band energies, 2 runs (20 atoms, 192 k-points, spin-polarised): 25 s (bands at 189 k-points) and 36 s (bands at 39 k-points) on 16 vCPUs.", "PBEsol+U DFPT permittivity and Born charges with their ground state (20 atoms, 120 k-points, further k-points of its own for the field's response, spin-polarised): 35 s on 16 vCPUs (AMD EPYC).", "phonopy, phonon spectrum and thermal properties from given force constants (10 atoms): 9 s on 4 vCPUs (AMD EPYC).", "phonopy, phonon density of states from given force constants (10 atoms): 5 s on 4 vCPUs (AMD EPYC).", "phonopy, phonon dispersion from given force constants (10 atoms): 2 s on 4 vCPUs (AMD EPYC).", "Together these used 55 vCPU-hours."]}}